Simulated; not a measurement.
{"formula": "YCuSb2", "space_group": "P4/nmm", "property": "core-level shift in X-ray photoemission", "of": {"line": "Cu 2p", "reference": "copper, in space group 225"}, "method": {"name": "r²SCAN without spin–orbit coupling, with a core electron lifted to the Fermi level on one atom in a supercell of 64 atoms, and the valence electrons relaxed (ΔSCF). Our own script subtracts the reference crystal's result", "program": "VASP 6.6.1", "known_error": "In our tests on 43 lines of metals it missed the measured shifts by 0.3 eV on average, and Pd's and Pt's in intermetallics were about 0.6 too high."}, "notes": ["A positive shift is a higher binding energy than the reference's. The initial-state part is from the level's depth in the ground state, and the screening part is positive where the hole is screened less well than in the reference. Satellites, vibrations and surfaces are left out.", "The level's depth is from the crystal's own cell, and the screening part from two runs of the supercell with the same settings, with the hole and without. There the hole's atom is a species of its own, and the others may have softer PAW files.", "The reference was calculated at its measured structure."], "structure": {"origin_choice": 2, "cell": {"a": 4.256, "c": 10.103}, "sites": [["Y", "2c", 0.25, 0.25, 0.2523], ["Cu", "2a", 0.75, 0.25, 0], ["Sb", "2b", 0.75, 0.25, 0.5], ["Sb", "2c", 0.25, 0.25, 0.8426]], "relaxed_in": "r²SCAN", "starting_structure": "a calculated one from the Materials Project"}, "values": {"binding_energy_from_the_fermi_level_eV": 933.18, "binding_energy_shift_eV": 0.48, "initial_state_part_eV": 0.12, "screening_part_eV": 0.36, "counted_from": "the Fermi level", "reference_counted_from": "the Fermi level"}, "ground_state": {"method": "r²SCAN", "program": "our DFT code", "energy_above_hull_meV_per_atom": 0, "magnetic_order": "none"}, "run_times": {"this_property": ["VASP, r²SCAN ground state with its core levels, 2 runs: 18 s (1 atom, 26×26×26 k-mesh) and 85 s (8 atoms, 486 k-points) on 16 vCPUs (AMD EPYC).", "VASP, r²SCAN ΔSCF core-level binding energy from a ground state and a core-hole run, 2 runs: 3.9 min (27 atoms, 4×4×4 k-mesh) and 9.0 min (64 atoms, 16 k-points) on 16 vCPUs (AMD EPYC).", "Together these used 3.9 vCPU-hours.", "Its runs, timed or not, include those on its reference."]}}